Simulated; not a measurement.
{"material": "GaAs₀.₆₈₇₅Sb₀.₃₁₂₅/ZnSe₀.₅Te₀.₅ on ZnSe₀.₅Te₀.₅(110)", "family": "junctions between semiconductors of different families", "design": {"substrate": "ZnSe0.5Te0.5", "face": "110", "first": "GaAs0.6875Sb0.3125", "second": "ZnSe0.5Te0.5"}, "junction": "GaAs₀.₆₈₇₅Sb₀.₃₁₂₅/ZnSe₀.₅Te₀.₅ on ZnSe₀.₅Te₀.₅(110)", "substrate": "ZnSe0.5Te0.5", "face": "110", "method": "VASP. Each layer is strained to the substrate's lattice and relaxed in r²SCAN+rVV10. Its band edges are HSE06's, plus the shift that spin–orbit coupling gives the valence edge in r²SCAN. A superlattice of the two, relaxed in r²SCAN, lines them up. An alloy's conduction edge is the centre of its lowest unfolded valley. Its valence edge comes from the centre of its cell's three top levels, split again by the standard three-band formula, with its parents' calculated splitting under this strain and the cell's own strength of spin–orbit coupling.", "check_against_measurements": {"summary": "Against 14 measured junctions between families, the barrier for holes missed by 0.38 eV on average and by up to 0.75. Ten have germanium or its tin alloy as one side, six of them from one laboratory, and all ten steps came out too large in size. Only two join a III–V to a II–VI, and both came out about 0.2 eV too small. The other two, with silicon and copper chloride, came out 0.6 eV too small, and silicon-rich layers were left out of these rules after that was seen. Ten were measured on (001), where the offset depends on the interface's make-up, and all were calculated on (110). Barriers for electrons missed by 0.34 on average, their changes were no better than predicting none, and the gaps weren't scored.", "properties": {"barrier for holes": {"bar": "missed, with values 0.38 eV off on average against a bar of 0.34, though its error in a change is 0.17 where predicting no change has 0.49", "least_change_taken_as_resolved": "0.65 eV"}}, "failed": {"barrier for electrons": "an error in a change of 0.34 eV, against a bar of 0.17 and 0.33 for predicting no change"}}, "limits": "The atoms are at rest and the interfaces abrupt. Each layer is taken as coherent and uniform, whether or not it could be grown so. This method's gaps are mostly too small, by up to about 0.3 eV in cubic III–V compounds, 0.5 in cubic II–VI ones and 0.9 in ZnO, so it can close a narrow gap that is really open. Real interfaces between families mix and dope each other, which is left out. Against the centre of the top levels in cells of 256 atoms, in r²SCAN without spin–orbit coupling, an alloy's valence edge was mostly within 0.04 eV, but up to 0.12 too low in alloys of very unlike anions, whose highest, partly localised level lay up to 0.18 above it. The small cell also mixes the valleys, so the conduction edge can lie 0.3 eV above the cell's lowest level, and is then uncertain by about 0.1.", "definition": "A barrier is the step in energy that a carrier meets in passing from the first layer into the second, as the mean of the superlattice's two interfaces. For electrons it is the second layer's conduction edge less the first's, and for holes the first layer's valence edge less the second's.", "barriers_eV": {"HSE06": {"electrons": 0.588, "holes": 0.851}, "HSE06 with spin–orbit coupling": {"electrons": 0.588, "holes": 0.754}}, "alignment_as_calculated": "of type I, with both carriers in the first layer, though its smaller barrier is near enough to zero for the method's error to change the type", "first_layer": {"material": "GaAs0.6875Sb0.3125", "cell": "one special quasirandom structure of 32 atoms", "unstrained_a_by_Vegards_law_A": 5.794, "mean_strain_in_plane_percent": 1.26, "strain_along_growth_axis_percent": -0.53, "mean_tensile_stress_in_plane_GPa": 1.8, "mean_bond_lengths_A": {"Ga–As": 2.487, "Ga–Sb": 2.616}, "band_gap_eV": {"HSE06": 0.718, "HSE06 with spin–orbit coupling": 0.603}, "HSE06_valleys_above_conduction_edge_eV": {"Γ": [0.0], "L": [0.39, 0.39, 0.57, 0.56], "Δ": [0.92, 0.92, 0.92], "X": [1.05, 1.05, 0.94]}, "splitting_of_top_two_valence_bands_from_its_parents_under_this_strain_eV": 0.099, "small_cells_own_highest_level_above_the_valence_edge_eV": 0.03, "structure_before_relaxing": {"cell_A": [[8.297, 0.0, 0.0], [0.0, 11.734, 0.0], [0.0, 0.0, 8.133]], "symbols": ["Ga", "As", "Ga", "As", "Ga", "Sb", "Ga", "As", "Ga", "As", "Ga", "As", "Ga", "As", "Ga", "Sb", "Ga", "As", "Ga", "As", "Ga", "As", "Ga", "As", "Ga", "As", "Ga", "Sb", "Ga", "Sb", "Ga", "Sb"], "positions_A": [[0.0, 0.0, 1.017], [0.0, 1.467, 3.05], [2.074, 2.934, 3.05], [2.074, 4.4, 1.017], [0.0, 0.0, 5.083], [0.0, 1.467, 7.116], [2.074, 2.934, 7.116], [2.074, 4.4, 5.083], [0.0, 5.867, 1.017], [0.0, 7.334, 3.05], [2.074, 8.8, 3.05], [2.074, 10.267, 1.017], [0.0, 5.867, 5.083], [0.0, 7.334, 7.116], [2.074, 8.8, 7.116], [2.074, 10.267, 5.083], [4.149, 0.0, 1.017], [4.149, 1.467, 3.05], [6.223, 2.934, 3.05], [6.223, 4.4, 1.017], [4.149, 0.0, 5.083], [4.149, 1.467, 7.116], [6.223, 2.934, 7.116], [6.223, 4.4, 5.083], [4.149, 5.867, 1.017], [4.149, 7.334, 3.05], [6.223, 8.8, 3.05], [6.223, 10.267, 1.017], [4.149, 5.867, 5.083], [4.149, 7.334, 7.116], [6.223, 8.8, 7.116], [6.223, 10.267, 5.083]]}, "structure_after_relaxing": {"cell_A": [[8.297, 0.0, 0.0], [0.0, 11.734, 0.0], [0.0, 0.0, 8.15]], "symbols": ["Ga", "As", "Ga", "As", "Ga", "Sb", "Ga", "As", "Ga", "As", "Ga", "As", "Ga", "As", "Ga", "Sb", "Ga", "As", "Ga", "As", "Ga", "As", "Ga", "As", "Ga", "As", "Ga", "Sb", "Ga", "Sb", "Ga", "Sb"], "positions_A": [[0.09, 0.011, 1.125], [0.014, 1.556, 3.03], [2.065, 2.954, 3.054], [2.077, 4.404, 1.047], [-0.003, 0.098, 4.975], [0.01, 1.54, 7.144], [2.154, 3.046, 7.13], [2.077, 4.406, 5.062], [0.002, 5.813, 1.025], [0.015, 7.26, 3.041], [2.085, 8.696, 2.98], [2.076, 10.273, 1.061], [0.016, 5.834, 5.089], [0.027, 7.261, 7.149], [1.985, 8.8, 7.226], [2.073, 10.282, 5.069], [4.067, 0.073, 1.025], [4.132, 1.549, 3.043], [6.23, 2.938, 3.039], [6.219, 4.408, 1.047], [4.144, 0.156, 5.097], [4.129, 1.558, 7.151], [6.135, 3.027, 7.147], [6.217, 4.406, 5.065], [4.147, 5.759, 1.114], [4.129, 7.256, 3.037], [6.208, 8.603, 3.051], [6.226, 10.268, 1.052], [4.133, 5.784, 4.993], [4.137, 7.277, 7.145], [6.33, 8.708, 7.132], [6.219, 10.271, 5.058]]}}, "second_layer": {"material": "ZnSe0.5Te0.5", "cell": "one special quasirandom structure of 32 atoms", "unstrained_a_by_Vegards_law_A": 5.867, "mean_strain_in_plane_percent": 0.0, "strain_along_growth_axis_percent": 0.05, "mean_tensile_stress_in_plane_GPa": 0.1, "mean_bond_lengths_A": {"Zn–Se": 2.47, "Zn–Te": 2.617}, "band_gap_eV": {"HSE06": 2.156, "HSE06 with spin–orbit coupling": 1.944}, "HSE06_valleys_above_conduction_edge_eV": {"Γ": [0.0], "L": [0.83, 0.83, 0.83, 0.83], "X": [1.14, 1.14, 1.09], "Δ": [1.19, 1.19, 1.16]}, "splitting_of_top_two_valence_bands_from_its_parents_under_this_strain_eV": 0.0, "small_cells_own_highest_level_above_the_valence_edge_eV": 0.055, "structure_before_relaxing": {"cell_A": [[8.297, 0.0, 0.0], [0.0, 11.734, 0.0], [0.0, 0.0, 8.297]], "symbols": ["Zn", "Se", "Zn", "Se", "Zn", "Se", "Zn", "Se", "Zn", "Te", "Zn", "Se", "Zn", "Se", "Zn", "Te", "Zn", "Te", "Zn", "Se", "Zn", "Se", "Zn", "Te", "Zn", "Te", "Zn", "Te", "Zn", "Te", "Zn", "Te"], "positions_A": [[0.0, 0.0, 1.037], [0.0, 1.467, 3.111], [2.074, 2.934, 3.111], [2.074, 4.4, 1.037], [0.0, 0.0, 5.186], [0.0, 1.467, 7.26], [2.074, 2.934, 7.26], [2.074, 4.4, 5.186], [0.0, 5.867, 1.037], [0.0, 7.334, 3.111], [2.074, 8.8, 3.111], [2.074, 10.267, 1.037], [0.0, 5.867, 5.186], [0.0, 7.334, 7.26], [2.074, 8.8, 7.26], [2.074, 10.267, 5.186], [4.149, 0.0, 1.037], [4.149, 1.467, 3.111], [6.223, 2.934, 3.111], [6.223, 4.4, 1.037], [4.149, 0.0, 5.186], [4.149, 1.467, 7.26], [6.223, 2.934, 7.26], [6.223, 4.4, 5.186], [4.149, 5.867, 1.037], [4.149, 7.334, 3.111], [6.223, 8.8, 3.111], [6.223, 10.267, 1.037], [4.149, 5.867, 5.186], [4.149, 7.334, 7.26], [6.223, 8.8, 7.26], [6.223, 10.267, 5.186]]}, "structure_after_relaxing": {"cell_A": [[8.297, 0.0, 0.0], [0.0, 11.734, 0.0], [0.0, 0.0, 8.301]], "symbols": ["Zn", "Se", "Zn", "Se", "Zn", "Se", "Zn", "Se", "Zn", "Te", "Zn", "Se", "Zn", "Se", "Zn", "Te", "Zn", "Te", "Zn", "Se", "Zn", "Se", "Zn", "Te", "Zn", "Te", "Zn", "Te", "Zn", "Te", "Zn", "Te"], "positions_A": [[0.085, 0.112, 1.027], [0.035, 1.524, 3.074], [1.986, 3.022, 3.104], [2.049, 4.342, 1.009], [0.016, 0.219, 5.188], [0.026, 1.524, 7.293], [2.058, 2.932, 7.279], [2.022, 4.328, 5.221], [0.017, 5.755, 0.95], [0.028, 7.286, 3.084], [2.065, 8.919, 2.985], [2.036, 10.336, 0.986], [0.094, 5.861, 5.284], [0.053, 7.267, 7.3], [1.983, 8.804, 7.353], [2.048, 10.32, 5.208], [4.054, 0.006, 0.943], [4.127, 1.513, 3.093], [6.326, 2.937, 3.01], [6.265, 4.344, 1.001], [4.149, 0.115, 5.32], [4.115, 1.535, 7.314], [6.228, 2.845, 7.352], [6.24, 4.356, 5.212], [4.155, 5.65, 1.028], [4.1, 7.273, 3.08], [6.207, 8.799, 3.123], [6.251, 10.312, 1.006], [4.013, 5.752, 5.198], [4.126, 7.283, 7.295], [6.35, 8.681, 7.266], [6.262, 10.325, 5.232]]}}, "superlattice_before_relaxing": {"cell_A": [[8.297, 0.0, 0.0], [0.0, 11.734, 0.0], [0.0, 0.0, 32.903]], "symbols": ["Ga", "As", "Ga", "As", "Ga", "Sb", "Ga", "As", "Ga", "As", "Ga", "As", "Ga", "As", "Ga", "Sb", "Ga", "As", "Ga", "As", "Ga", "As", "Ga", "As", "Ga", "As", "Ga", "Sb", "Ga", "Sb", "Ga", "Sb", "Ga", "As", "Ga", "As", "Ga", "Sb", "Ga", "As", "Ga", "As", "Ga", "As", "Ga", "As", "Ga", "Sb", "Ga", "As", "Ga", "As", "Ga", "As", "Ga", "As", "Ga", "As", "Ga", "Sb", "Ga", "Sb", "Ga", "Sb", "Zn", "Se", "Zn", "Se", "Zn", "Se", "Zn", "Se", "Zn", "Te", "Zn", "Se", "Zn", "Se", "Zn", "Te", "Zn", "Te", "Zn", "Se", "Zn", "Se", "Zn", "Te", "Zn", "Te", "Zn", "Te", "Zn", "Te", "Zn", "Te", "Zn", "Se", "Zn", "Se", "Zn", "Se", "Zn", "Se", "Zn", "Te", "Zn", "Se", "Zn", "Se", "Zn", "Te", "Zn", "Te", "Zn", "Se", "Zn", "Se", "Zn", "Te", "Zn", "Te", "Zn", "Te", "Zn", "Te", "Zn", "Te"], "positions_A": [[0.09, 0.011, 1.125], [0.014, 1.556, 3.03], [2.065, 2.954, 3.054], [2.077, 4.404, 1.047], [8.294, 0.098, 4.975], [0.01, 1.54, 7.144], [2.154, 3.046, 7.13], [2.077, 4.406, 5.062], [0.002, 5.813, 1.025], [0.015, 7.26, 3.041], [2.085, 8.696, 2.98], [2.076, 10.273, 1.061], [0.016, 5.834, 5.089], [0.027, 7.261, 7.149], [1.985, 8.8, 7.226], [2.073, 10.282, 5.069], [4.067, 0.073, 1.025], [4.132, 1.549, 3.043], [6.23, 2.938, 3.039], [6.219, 4.408, 1.047], [4.144, 0.156, 5.097], [4.129, 1.558, 7.151], [6.135, 3.027, 7.147], [6.217, 4.406, 5.065], [4.147, 5.759, 1.114], [4.129, 7.256, 3.037], [6.208, 8.603, 3.051], [6.226, 10.268, 1.052], [4.133, 5.784, 4.993], [4.137, 7.277, 7.145], [6.33, 8.708, 7.132], [6.219, 10.271, 5.058], [0.09, 0.011, 9.276], [0.014, 1.556, 11.18], [2.065, 2.954, 11.205], [2.077, 4.404, 9.197], [8.294, 0.098, 13.125], [0.01, 1.54, 15.295], [2.154, 3.046, 15.28], [2.077, 4.406, 13.213], [0.002, 5.813, 9.175], [0.015, 7.26, 11.192], [2.085, 8.696, 11.13], [2.076, 10.273, 9.211], [0.016, 5.834, 13.24], [0.027, 7.261, 15.3], [1.985, 8.8, 15.377], [2.073, 10.282, 13.22], [4.067, 0.073, 9.175], [4.132, 1.549, 11.194], [6.23, 2.938, 11.19], [6.219, 4.408, 9.198], [4.144, 0.156, 13.247], [4.129, 1.558, 15.301], [6.135, 3.027, 15.298], [6.217, 4.406, 13.215], [4.147, 5.759, 9.265], [4.129, 7.256, 11.188], [6.208, 8.603, 11.202], [6.226, 10.268, 9.202], [4.133, 5.784, 13.144], [4.137, 7.277, 15.295], [6.33, 8.708, 15.283], [6.219, 10.271, 13.208], [0.085, 0.112, 17.328], [0.035, 1.524, 19.375], [1.986, 3.022, 19.405], [2.049, 4.342, 17.31], [0.016, 0.219, 21.489], [0.026, 1.524, 23.594], [2.058, 2.932, 23.58], [2.022, 4.328, 21.522], [0.017, 5.755, 17.251], [0.028, 7.286, 19.384], [2.065, 8.919, 19.285], [2.036, 10.336, 17.287], [0.094, 5.861, 21.585], [0.053, 7.267, 23.601], [1.983, 8.804, 23.654], [2.048, 10.32, 21.509], [4.054, 0.006, 17.244], [4.127, 1.513, 19.394], [6.326, 2.937, 19.311], [6.265, 4.344, 17.302], [4.149, 0.115, 21.62], [4.115, 1.535, 23.615], [6.228, 2.845, 23.653], [6.24, 4.356, 21.513], [4.155, 5.65, 17.328], [4.1, 7.273, 19.381], [6.207, 8.799, 19.424], [6.251, 10.312, 17.307], [4.013, 5.752, 21.499], [4.126, 7.283, 23.596], [6.35, 8.681, 23.567], [6.262, 10.325, 21.532], [0.085, 0.112, 25.629], [0.035, 1.524, 27.676], [1.986, 3.022, 27.706], [2.049, 4.342, 25.611], [0.016, 0.219, 29.79], [0.026, 1.524, 31.895], [2.058, 2.932, 31.881], [2.022, 4.328, 29.823], [0.017, 5.755, 25.552], [0.028, 7.286, 27.685], [2.065, 8.919, 27.586], [2.036, 10.336, 25.588], [0.094, 5.861, 29.886], [0.053, 7.267, 31.902], [1.983, 8.804, 31.955], [2.048, 10.32, 29.81], [4.054, 0.006, 25.545], [4.127, 1.513, 27.695], [6.326, 2.937, 27.612], [6.265, 4.344, 25.603], [4.149, 0.115, 29.922], [4.115, 1.535, 31.916], [6.228, 2.845, 31.954], [6.24, 4.356, 29.814], [4.155, 5.65, 25.629], [4.1, 7.273, 27.682], [6.207, 8.799, 27.725], [6.251, 10.312, 25.608], [4.013, 5.752, 29.8], [4.126, 7.283, 31.897], [6.35, 8.681, 31.868], [6.262, 10.325, 29.833]]}, "superlattice_after_relaxing": {"cell_A": [[8.297, 0.0, 0.0], [0.0, 11.734, 0.0], [0.0, 0.0, 32.903]], "symbols": ["Ga", "As", "Ga", "As", "Ga", "Sb", "Ga", "As", "Ga", "As", "Ga", "As", "Ga", "As", "Ga", "Sb", "Ga", "As", "Ga", "As", "Ga", "As", "Ga", "As", "Ga", "As", "Ga", "Sb", "Ga", "Sb", "Ga", "Sb", "Ga", "As", "Ga", "As", "Ga", "Sb", "Ga", "As", "Ga", "As", "Ga", "As", "Ga", "As", "Ga", "Sb", "Ga", "As", "Ga", "As", "Ga", "As", "Ga", "As", "Ga", "As", "Ga", "Sb", "Ga", "Sb", "Ga", "Sb", "Zn", "Se", "Zn", "Se", "Zn", "Se", "Zn", "Se", "Zn", "Te", "Zn", "Se", "Zn", "Se", "Zn", "Te", "Zn", "Te", "Zn", "Se", "Zn", "Se", "Zn", "Te", "Zn", "Te", "Zn", "Te", "Zn", "Te", "Zn", "Te", "Zn", "Se", "Zn", "Se", "Zn", "Se", "Zn", "Se", "Zn", "Te", "Zn", "Se", "Zn", "Se", "Zn", "Te", "Zn", "Te", "Zn", "Se", "Zn", "Se", "Zn", "Te", "Zn", "Te", "Zn", "Te", "Zn", "Te", "Zn", "Te"], "positions_A": [[0.082, 0.057, 1.088], [0.013, 1.629, 2.976], [2.068, 3.023, 3.051], [2.067, 4.407, 1.02], [8.294, 0.148, 4.914], [0.007, 1.59, 7.099], [2.145, 3.104, 7.115], [2.077, 4.472, 5.056], [0.005, 5.784, 1.13], [0.011, 7.332, 3.045], [2.08, 8.765, 2.955], [2.061, 10.329, 1.03], [0.014, 5.895, 5.082], [0.025, 7.325, 7.133], [1.978, 8.863, 7.217], [2.073, 10.334, 5.056], [4.068, 0.035, 1.133], [4.135, 1.614, 3.054], [6.229, 3.013, 3.064], [6.233, 4.403, 1.047], [4.144, 0.211, 5.09], [4.123, 1.62, 7.131], [6.134, 3.081, 7.139], [6.215, 4.472, 5.076], [4.148, 5.737, 1.131], [4.133, 7.318, 2.99], [6.211, 8.69, 3.004], [6.237, 10.293, 0.952], [4.133, 5.854, 4.966], [4.134, 7.347, 7.117], [6.332, 8.773, 7.124], [6.217, 10.325, 5.039], [0.091, 0.076, 9.248], [0.015, 1.612, 11.164], [2.064, 3.016, 11.186], [2.071, 4.465, 9.179], [8.294, 0.16, 13.121], [0.008, 1.554, 15.319], [2.142, 3.03, 15.172], [2.075, 4.486, 13.185], [-0.0, 5.875, 9.149], [0.011, 7.328, 11.152], [2.084, 8.759, 11.122], [2.072, 10.336, 9.199], [0.01, 5.907, 13.188], [0.018, 7.282, 15.257], [1.99, 8.757, 15.297], [2.078, 10.346, 13.215], [4.061, 0.133, 9.143], [4.13, 1.611, 11.147], [6.23, 2.997, 11.161], [6.219, 4.469, 9.178], [4.144, 0.231, 13.194], [4.133, 1.602, 15.239], [6.147, 3.014, 15.166], [6.216, 4.482, 13.17], [4.144, 5.821, 9.231], [4.127, 7.319, 11.153], [6.203, 8.672, 11.201], [6.223, 10.335, 9.195], [4.133, 5.866, 13.118], [4.148, 7.268, 15.319], [6.327, 8.707, 15.253], [6.214, 10.336, 13.222], [0.093, 0.047, 17.415], [0.036, 1.465, 19.449], [1.983, 2.965, 19.409], [2.057, 4.339, 17.326], [0.016, 0.164, 21.552], [0.031, 1.47, 23.644], [2.063, 2.878, 23.595], [2.023, 4.268, 21.536], [0.014, 5.783, 17.169], [0.027, 7.213, 19.395], [2.067, 8.838, 19.328], [2.063, 10.261, 17.314], [0.093, 5.8, 21.611], [0.051, 7.212, 23.622], [1.987, 8.745, 23.676], [2.046, 10.266, 21.532], [4.049, 0.056, 17.135], [4.116, 1.45, 19.38], [6.318, 2.861, 19.285], [6.251, 4.336, 17.292], [4.147, 0.064, 21.618], [4.118, 1.474, 23.627], [6.232, 2.786, 23.669], [6.246, 4.28, 21.508], [4.156, 5.673, 17.329], [4.099, 7.208, 19.437], [6.204, 8.714, 19.461], [6.223, 10.275, 17.377], [4.023, 5.676, 21.535], [4.13, 7.221, 23.622], [6.347, 8.631, 23.572], [6.261, 10.275, 21.543], [0.09, 0.048, 25.67], [0.034, 1.477, 27.695], [1.988, 2.965, 27.722], [2.054, 4.286, 25.628], [0.019, 0.162, 29.793], [0.034, 1.477, 31.907], [2.058, 2.955, 31.966], [2.022, 4.259, 29.836], [0.022, 5.701, 25.576], [0.027, 7.216, 27.729], [2.061, 8.851, 27.612], [2.039, 10.271, 25.613], [0.095, 5.788, 29.942], [0.06, 7.231, 31.959], [1.988, 8.835, 32.021], [2.047, 10.266, 29.816], [4.055, -0.049, 25.565], [4.128, 1.456, 27.725], [6.322, 2.887, 27.624], [6.266, 4.291, 25.615], [4.149, 0.056, 29.963], [4.116, 1.488, 31.982], [6.24, 2.855, 32.073], [6.248, 4.274, 29.85], [4.159, 5.596, 25.659], [4.101, 7.209, 27.714], [6.208, 8.732, 27.712], [6.253, 10.255, 25.611], [4.022, 5.66, 29.813], [4.122, 7.263, 31.874], [6.354, 8.678, 31.859], [6.264, 10.276, 29.797]]}, "run_times": ["r²SCAN+rVV10 relaxation of a strained layer in VASP, 2 runs (32 atoms): 1,632 to 3,744 s each on 16 vCPUs (AMD EPYC, Intel Xeon).", "r²SCAN and HSE06 levels of a strained layer in VASP, 2 runs (32 atoms): 2,334 to 2,703 s each on 16 vCPUs (Intel Xeon).", "r²SCAN levels of a strained layer, without and with spin–orbit coupling, in VASP, 2 runs (32 atoms): 907 to 1,009 s each on 16 vCPUs (AMD EPYC).", "r²SCAN relaxation of the superlattice in VASP (128 atoms): 3,599 s on 60 vCPUs (AMD EPYC)."]}